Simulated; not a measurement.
{"formula": "SrAg8Zn4", "space_group": "I4/mmm", "property": "orbital make-up of the electronic states", "method": {"name": "r²SCAN, with Löwdin's projections of the states", "program": "our DFT code", "known_error": "In our tests on 61 crystals, our DFT code and VASP agreed within 0.05 eV on a centre and 1 point on a share nine times in ten, but another choice of orbitals often changes a share by 10 to 60% of itself, and typically moves a centre by 0.1 eV, or by 0.3 for an early metal's d and 0.7 for a metal's p."}, "notes": ["Our DFT code projects the states on free atoms' orbitals, made orthogonal by Löwdin's method, and our own script averages over energy, so counts and shares are approximate.", "A shell's centre is the mean energy of the middle 80% of its filled states, over all its element's atoms, and its marks are the means around their 10% and 90% points. Its count includes its share of the bonds, so a formally empty shell has one too.", "In our tests against measurement (in arXiv:1505.05245 and arXiv:2007.11150), r²SCAN put the d states of Zn and Cd 1.6 to 3.2 eV too high.", "Energies are from the Fermi level, and states are counted down to −12 eV, or −17 for Zn 3d. A shell may have gaps between its marks, so its centre is a mean and needn't be a level. Weight in a distant band can pull a mark far out, and the centre too.", "Densities of states are of both spins, and are converged to about 5%, except beside narrow peaks and in dips. Those at the Fermi level are averaged over about 0.1 eV, so beside a steep edge they take in its tail.", "The empty d shell of Sr is projected on for the shares, and not for the counts.", "The d shell of Sr is wide enough to take in part of the neighbours' states, so its weight at the Fermi level can be too high."], "caution": "Some of these results are doubtful; see the notes after them.", "values": {"filled_shells": {"Ag 4d": {"electrons_per_atom": 9.9, "centre_eV": -5.04, "lower_mark_eV": -6.2, "upper_mark_eV": -4.0}, "Zn 3d": {"electrons_per_atom": 10.0, "centre_eV": -7.68, "lower_mark_eV": -8.0, "upper_mark_eV": -6.9}}, "states_at_the_fermi_level_per_eV_per_atom": 0.34, "mean_states_per_eV_per_atom_in_ranges_from_the_fermi_level": {"−1.5 to 0 eV": 0.28, "−0.3 to 0 eV": 0.33, "0 to 0.3 eV": 0.32, "0 to 1.5 eV": 0.32}, "shares_at_the_fermi_level_percent": {"Sr 4d": 15, "Ag 4d": 8, "Zn 3d": 1, "the rest": 77}, "states_at_the_fermi_level_per_eV_per_atom_of_its_element": {"Sr 4d": 0.67, "Ag 4d": 0.041, "Zn 3d": 0.007}}, "structure": {"cell": {"a": 9.401, "c": 5.241}, "sites": [["Sr", "2a", 0, 0, 0], ["Ag", "8i", 0.3499, 0, 0], ["Ag", "8j", 0.2773, 0.5, 0], ["Zn", "8f", 0.25, 0.25, 0.25]], "relaxed_in": "r²SCAN", "starting_structure": "a calculated one from the Open Quantum Materials Database"}, "ground_state": {"method": "r²SCAN", "program": "our DFT code", "energy_above_hull_meV_per_atom": 0, "magnetic_order": "none"}, "notes_on_the_results": {"notes": ["Within 1.5 eV of the Fermi level the density of states, per eV and atom and averaged over about 0.1 eV, is highest (0.34) at −0.05 eV. Within 1.5 eV of the Fermi level it is lowest (0.24) at −1.05 eV.", "The rest of the states lies in shells that aren't named, such as most elements' outer s, or in no orbital, as between the atoms. At the Fermi level it is so large that the named shells are a poor description. Most metals' empty p shells aren't projected on, so their neighbours' counts and shares take in part of that weight."]}, "run_times": {"this_property": ["Our DFT code, r²SCAN single point with density of states, 2 runs (13 atoms, 8×8×8 k-mesh, 14×14×14 k-mesh for the density of states): 50 to 51 s each on 16 vCPUs (AMD EPYC).", "Of these, the runs added for the analysis of the shells (methods run: r²SCAN) used 13 vCPU-minutes.", "Of these, the runs added for the analysis of the Fermi level (methods run: r²SCAN) used 14 vCPU-minutes.", "A calculation may also rest on runs that weren't added for it."]}}